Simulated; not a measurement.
{"material": "amorphous Al₀.₆B₀.₄O₀.₉₁N₀.₃₉ on Ge", "family": "amorphous insulators on silicon, germanium and other cubic channels", "design": {"channel": "Ge", "host": "Al", "guest": "B", "share": 0.4, "nitrogen": 0.3}, "what": "one cell of amorphous Al₀.₆B₀.₄O₀.₉₁N₀.₃₉", "formula": "Al36B24N24O54", "method": "Quenched from the melt with the learned potential PET-MAD, which also gave the vibrations, and relaxed with its cell in r²SCAN (our DFT code). The gap with vibrations is from one snapshot, so its difference from the gap at rest is noisy. A gap is at Γ. It passes over one filled level for every 20 anions, and up to as many empty ones that are spread over fewer than ten atoms. The optical permittivity is from r²SCAN in VASP.", "check_against_measurements": {"summary": "This method failed its check, against internal photoemission from one group on 12 channels and photoemission from seven groups on silicon. Between channels, a change in the insulator's conduction edge over the channel's valence edge was 0.68 eV off (root mean square), where 0.5 was allowed and predicting no change gives 0.70. A change of insulator was 0.69 eV off for electrons, against 0.64, and 0.87 for holes, against 0.92. Without silica, both were about twice as far off as predicting no change. Against internal photoemission, the conduction edges of insulators other than silica lay 0.5 eV too low on silicon, on average, and 0.5 eV too high on germanium. Barriers for holes were 0.7 eV too high on average, and Al₂O₃'s and HfO₂'s on silicon 0.9 to 2.3 eV too high. Nine of the alloy channels weren't compared, SiGe among them. The channel's gap, which the barrier for electrons subtracts, is unchecked, as are the density, the permittivity and the bonds.", "properties": {}}, "caveats": ["By our own rule, a cell is partly crystallised if its cations' strongest Bragg peak is over half a perfect crystal's. Glassy ones have 0.15 to 0.4 of it, and some lie between.", "The hybrid's gaps of these glasses can miss those of real films by about 2 eV either way. Silica's is 9.9 eV against a measured 8.9 (Afanas'ev and Stesmans, 2000)."], "quench_ps": 13.8, "partly_crystallised": false, "density_g_cm3": 2.365, "optical_permittivity_zz": 2.702, "gap_ev": {"r2scan": 4.211, "hse06": 5.145, "dielectric_dependent_pbe0": 6.947, "dielectric_dependent_pbe0_with_vibrations": 6.66}, "cations": {"Al": {"anions_around": 4.361, "median_bond_angstrom": 1.83}, "B": {"anions_around": 2.75, "median_bond_angstrom": 1.402}}, "largest_force_left_ev_angstrom": 0.028, "structure_from_learned_potential": {"lattice_angstrom": [[11.939, 0.0, 0.0], [0.0, 11.939, 0.0], [0.0, 0.0, 11.939]], "sites_fractional": [["O", 0.019, 0.2723, 0.7741], ["O", 0.0411, 0.7753, 0.1791], ["Al", 0.1338, 0.631, 0.7457], ["O", 0.5258, 0.4549, 0.555], ["O", 0.0167, 0.6634, 0.6103], ["O", 0.4886, 0.6056, 0.7365], ["O", 0.8236, 0.8043, 0.8839], ["Al", 0.4553, 0.4725, 0.9398], ["Al", 0.0373, 0.5261, 0.0532], ["O", 0.8427, 0.0006, 0.7149], ["N", 0.889, 0.0651, 0.9034], ["Al", 0.7588, 0.8737, 0.7572], ["Al", 0.7408, 0.1072, 0.8887], ["O", 0.4911, 0.0257, 0.1015], ["B", 0.8544, 0.4071, 0.9859], ["N", 0.2636, 0.8002, 0.451], ["B", 0.8426, 0.9455, 0.2108], ["Al", 0.9905, 0.4217, 0.8164], ["O", 0.0375, 0.8809, 0.9714], ["Al", 0.3588, 0.9198, 0.7607], ["N", 0.5249, 0.381, 0.8345], ["B", 0.2395, 0.8919, 0.3945], ["O", 0.6161, 0.9426, 0.2364], ["N", 0.6507, 0.2061, 0.9583], ["Al", 0.7736, 0.1195, 0.6291], ["O", 0.864, 0.6764, 0.1963], ["O", 0.2256, 0.6346, 0.6293], ["N", 0.1258, 0.4909, 0.8058], ["N", 0.0905, 0.6016, 0.3776], ["Al", 0.5885, 0.7022, 0.684], ["B", 0.6683, 0.044, 0.2757], ["N", 0.7837, 0.0496, 0.2471], ["O", 0.9011, 0.5015, 0.7371], ["Al", 0.1227, 0.8639, 0.0923], ["O", 0.3188, 0.4229, 0.8918], ["O", 0.6885, 0.4189, 0.706], ["Al", 0.241, 0.6583, 0.3802], ["B", 0.3942, 0.2644, 0.4509], ["Al", 0.8212, 0.6112, 0.0724], ["Al", 0.5752, 0.8474, 0.3459], ["N", 0.2716, 0.8058, 0.0775], ["O", 0.1749, 0.5541, 0.0519], ["B", 0.3215, 0.8784, 0.9879], ["O", 0.2875, 0.443, 0.629], ["Al", 0.2532, 0.0978, 0.9029], ["Al", 0.5375, 0.0983, 0.4605], ["O", 0.7186, 0.6622, 0.9831], ["B", 0.8193, 0.7999, 0.37], ["Al", 0.4162, 0.2682, 0.8393], ["Al", 0.9734, 0.6162, 0.4787], ["O", 0.973, 0.4177, 0.9686], ["Al", 0.5753, 0.0839, 0.7211], ["N", 0.1626, 0.1444, 0.6063], ["B", 0.8425, 0.4384, 0.4148], ["B", 0.5677, 0.9481, 0.1198], ["Al", 0.3812, 0.7022, 0.8288], ["O", 0.2865, 0.2652, 0.7567], ["Al", 0.5425, 0.4631, 0.697], ["N", 0.3336, 0.5837, 0.4816], ["O", 0.3917, 0.354, 0.3943], ["O", 0.0253, 0.494, 0.2014], ["B", 0.9255, 0.0391, 0.7937], ["O", 0.6477, 0.9943, 0.8366], ["O", 0.4847, 0.9608, 0.6948], ["O", 0.4902, 0.5692, 0.3254], ["O", 0.5161, 0.9464, 0.4384], ["N", 0.0367, 0.0739, 0.7548], ["B", 0.4447, 0.6588, 0.2787], ["B", 0.6374, 0.2275, 0.0681], ["Al", 0.2401, 0.4028, 0.7623], ["Al", 0.9691, 0.0203, 0.032], ["O", 0.8748, 0.7283, 0.4465], ["O", 0.2127, 0.9744, 0.3336], ["B", 0.1533, 0.0691, 0.6974], ["Al", 0.1857, 0.0771, 0.2271], ["O", 0.3448, 0.7883, 0.7017], ["O", 0.2332, 0.6773, 0.8474], ["O", 0.685, 0.851, 0.6246], ["O", 0.8204, 0.3817, 0.3284], ["Al", 0.5579, 0.91, 0.5769], ["B", 0.8112, 0.1496, 0.1846], ["Al", 0.3507, 0.7296, 0.5646], ["O", 0.5016, 0.7571, 0.2673], ["N", 0.9195, 0.1663, 0.1339], ["O", 0.4618, 0.1714, 0.7362], ["N", 0.2593, 0.0368, 0.7538], ["B", 0.7243, 0.7366, 0.9014], ["Al", 0.5619, 0.8789, 0.9053], ["Al", 0.7921, 0.5029, 0.6453], ["B", 0.5343, 0.3784, 0.1511], ["O", 0.7081, 0.6309, 0.6189], ["N", 0.8698, 0.5006, 0.5014], ["O", 0.2652, 0.9768, 0.9847], ["B", 0.6094, 0.2101, 0.2327], ["B", 0.299, 0.7291, 0.1547], ["O", 0.3697, 0.1804, 0.9535], ["O", 0.0863, 0.184, 0.2704], ["Al", 0.4482, 0.4887, 0.4395], ["O", 0.0951, 0.0056, 0.1313], ["Al", 0.4133, 0.1501, 0.0956], ["N", 0.406, 0.8539, 0.9002], ["O", 0.4797, 0.4397, 0.0776], ["B", 0.0028, 0.1814, 0.2053], ["B", 0.9619, 0.7273, 0.6867], ["O", 0.9526, 0.6402, 0.9985], ["O", 0.1223, 0.1675, 0.9215], ["N", 0.8742, 0.8542, 0.2827], ["N", 0.64, 0.7724, 0.8201], ["O", 0.0202, 0.7313, 0.7865], ["B", 0.0568, 0.1759, 0.8311], ["N", 0.7181, 0.2294, 0.1696], ["Al", 0.9636, 0.7659, 0.9216], ["O", 0.8707, 0.9374, 0.1033], ["O", 0.8657, 0.7826, 0.6675], ["B", 0.2783, 0.5439, 0.5809], ["Al", 0.767, 0.7503, 0.5528], ["N", 0.4048, 0.1698, 0.5086], ["N", 0.5312, 0.25, 0.1417], ["N", 0.8105, 0.4598, 0.0844], ["Al", 0.3204, 0.161, 0.651], ["B", 0.0601, 0.5478, 0.2847], ["O", 0.3016, 0.1421, 0.1819], ["N", 0.6, 0.1331, 0.3213], ["O", 0.7091, 0.8085, 0.4093], ["O", 0.804, 0.3598, 0.8972], ["O", 0.5055, 0.7629, 0.5664], ["O", 0.6091, 0.4132, 0.2293], ["O", 0.4009, 0.6082, 0.944], ["O", 0.6111, 0.8797, 0.0439], ["N", 0.6373, 0.07, 0.5771], ["Al", 0.019, 0.1885, 0.635], ["O", 0.7098, 0.1838, 0.7553], ["Al", 0.7487, 0.387, 0.1981], ["Al", 0.2478, 0.5538, 0.9315], ["Al", 0.6751, 0.323, 0.8314], ["N", 0.3214, 0.6656, 0.2443], ["B", 0.9333, 0.766, 0.2127], ["O", 0.8884, 0.1886, 0.5779]]}, "structure_after_r2scan": {"lattice_angstrom": [[11.828, -0.011, -0.324], [-0.011, 12.19, 0.294], [-0.324, 0.294, 11.852]], "sites_fractional": [["O", 0.0085, 0.2797, 0.7637], ["O", 0.0455, 0.7884, 0.198], ["Al", 0.1281, 0.6249, 0.7506], ["O", 0.5156, 0.4368, 0.5473], ["O", 0.0249, 0.6689, 0.6107], ["O", 0.5375, 0.5644, 0.7529], ["O", 0.837, 0.7966, 0.8791], ["Al", 0.4841, 0.4885, 0.8843], ["Al", 0.0679, 0.5143, 0.0544], ["O", 0.8348, 0.9976, 0.7184], ["N", 0.8873, 0.0667, 0.9035], ["Al", 0.7705, 0.863, 0.7486], ["Al", 0.7347, 0.1, 0.8956], ["O", 0.5048, 0.0383, 0.0836], ["B", 0.8716, 0.4039, 0.9898], ["N", 0.2533, 0.801, 0.4644], ["B", 0.8323, 0.9424, 0.2066], ["Al", 0.9893, 0.4205, 0.8215], ["O", 0.0391, 0.8776, 0.9751], ["Al", 0.3463, 0.9281, 0.7618], ["N", 0.543, 0.3607, 0.8172], ["B", 0.2378, 0.893, 0.402], ["O", 0.6014, 0.9429, 0.2399], ["N", 0.6736, 0.2084, 0.9681], ["Al", 0.7593, 0.1179, 0.63], ["O", 0.8823, 0.6691, 0.2011], ["O", 0.2424, 0.6224, 0.654], ["N", 0.1306, 0.4829, 0.808], ["N", 0.0858, 0.6065, 0.3833], ["Al", 0.5928, 0.6885, 0.7028], ["B", 0.659, 0.0416, 0.2744], ["N", 0.7733, 0.0429, 0.2419], ["O", 0.9072, 0.5218, 0.7496], ["Al", 0.1192, 0.8718, 0.1022], ["O", 0.3425, 0.4258, 0.8528], ["O", 0.7122, 0.4021, 0.6921], ["Al", 0.2331, 0.6684, 0.3878], ["B", 0.3719, 0.2612, 0.442], ["Al", 0.8463, 0.6029, 0.0766], ["Al", 0.5633, 0.8483, 0.3489], ["N", 0.2712, 0.8252, 0.0857], ["O", 0.2092, 0.5112, 0.05], ["B", 0.3197, 0.9001, 0.996], ["O", 0.2469, 0.4341, 0.6032], ["Al", 0.2538, 0.1143, 0.8943], ["Al", 0.5225, 0.0918, 0.4553], ["O", 0.7371, 0.6627, 0.9905], ["B", 0.8093, 0.7943, 0.3672], ["Al", 0.4176, 0.2748, 0.828], ["Al", 0.9722, 0.6178, 0.4809], ["O", 0.9908, 0.4129, 0.9764], ["Al", 0.5623, 0.082, 0.7228], ["N", 0.1452, 0.1507, 0.5983], ["B", 0.8465, 0.441, 0.4242], ["B", 0.5653, 0.9507, 0.1167], ["Al", 0.3401, 0.7297, 0.8589], ["O", 0.2769, 0.2623, 0.7494], ["Al", 0.5666, 0.4383, 0.6827], ["N", 0.3282, 0.5884, 0.4888], ["O", 0.3596, 0.3552, 0.3922], ["O", 0.0503, 0.4961, 0.2041], ["B", 0.9198, 0.0419, 0.7961], ["O", 0.6261, 0.0033, 0.8509], ["O", 0.472, 0.9581, 0.6961], ["O", 0.471, 0.555, 0.3206], ["O", 0.5047, 0.9378, 0.4424], ["N", 0.0259, 0.0852, 0.7527], ["B", 0.4336, 0.6535, 0.2862], ["B", 0.6492, 0.2335, 0.0726], ["Al", 0.2319, 0.3977, 0.7463], ["Al", 0.9657, 0.0277, 0.0373], ["O", 0.8652, 0.7208, 0.4458], ["O", 0.2201, 0.9757, 0.3345], ["B", 0.1401, 0.0765, 0.6928], ["Al", 0.1983, 0.08, 0.2231], ["O", 0.318, 0.7957, 0.7175], ["O", 0.2065, 0.673, 0.8734], ["O", 0.6831, 0.8491, 0.6211], ["O", 0.8262, 0.39, 0.3354], ["Al", 0.5482, 0.9054, 0.5875], ["B", 0.811, 0.1465, 0.1934], ["Al", 0.3398, 0.727, 0.5868], ["O", 0.4976, 0.7461, 0.2837], ["N", 0.9181, 0.1609, 0.1432], ["O", 0.4487, 0.1679, 0.7318], ["N", 0.2482, 0.0423, 0.7509], ["B", 0.7355, 0.7377, 0.9068], ["Al", 0.5597, 0.8791, 0.9084], ["Al", 0.8004, 0.5077, 0.6496], ["B", 0.5486, 0.3911, 0.1209], ["O", 0.7106, 0.6322, 0.6239], ["N", 0.8761, 0.5002, 0.5112], ["O", 0.271, 0.9988, 0.9876], ["B", 0.6107, 0.2135, 0.2332], ["B", 0.2946, 0.7458, 0.1648], ["O", 0.3714, 0.1935, 0.9478], ["O", 0.1043, 0.1866, 0.2619], ["Al", 0.4256, 0.4817, 0.4384], ["O", 0.0985, 0.0124, 0.129], ["Al", 0.4219, 0.1577, 0.0891], ["N", 0.3962, 0.8654, 0.9095], ["O", 0.5087, 0.4442, 0.0286], ["B", 0.0106, 0.1808, 0.2055], ["B", 0.9673, 0.7317, 0.6818], ["O", 0.9792, 0.6333, 0.0053], ["O", 0.1219, 0.1778, 0.9149], ["N", 0.8611, 0.8458, 0.2769], ["N", 0.644, 0.7778, 0.8266], ["O", 0.024, 0.7333, 0.7843], ["B", 0.0494, 0.1841, 0.825], ["N", 0.7249, 0.2339, 0.185], ["Al", 0.9811, 0.7591, 0.9225], ["O", 0.8681, 0.943, 0.1023], ["O", 0.8709, 0.7876, 0.6562], ["B", 0.2686, 0.54, 0.5801], ["Al", 0.76, 0.751, 0.5506], ["N", 0.3893, 0.1645, 0.4977], ["N", 0.5383, 0.2601, 0.1339], ["N", 0.8289, 0.4539, 0.0847], ["Al", 0.308, 0.1627, 0.6441], ["B", 0.0662, 0.5518, 0.2895], ["O", 0.3193, 0.1373, 0.1826], ["N", 0.5923, 0.1285, 0.3167], ["O", 0.7023, 0.8103, 0.4091], ["O", 0.823, 0.3615, 0.8947], ["O", 0.4925, 0.757, 0.6001], ["O", 0.6184, 0.4288, 0.2051], ["O", 0.4028, 0.6096, 0.914], ["O", 0.602, 0.8726, 0.0535], ["N", 0.6211, 0.0659, 0.5809], ["Al", 0.002, 0.1943, 0.6271], ["O", 0.707, 0.177, 0.7573], ["Al", 0.7573, 0.3893, 0.1984], ["Al", 0.2606, 0.5328, 0.9204], ["Al", 0.6915, 0.3112, 0.8314], ["N", 0.3081, 0.6747, 0.2531], ["B", 0.9356, 0.7662, 0.2196], ["O", 0.8678, 0.1885, 0.5693]]}, "run_times": ["r²SCAN and HSE06 on the channel's crystal in our DFT code (8 atoms): 44 s on 16 vCPUs (Intel Xeon).", "melt, quench and vibrations of the glass with PET-MAD, 6 runs (138 atoms): 2,844 to 3,070 s each on 4 vCPUs (AMD EPYC).", "r²SCAN relaxation of the glass in our DFT code, 6 runs (138 atoms): 166 to 634 s each on 16 vCPUs (AMD EPYC, Intel Xeon).", "levels of the glass in our DFT code, once with HSE06 and twice with dielectric-dependent PBE0, 6 runs (138 atoms): 172 to 246 s each on 16 vCPUs (AMD EPYC, Intel Xeon).", "melt and quench of the insulator on the channel with PET-MAD, 10 runs (268 atoms): 653 to 1,098 s each on 16 vCPUs (Intel Xeon).", "r²SCAN relaxation of the stack in our DFT code, 10 runs (268 atoms): 313 to 1,030 s each on 16 vCPUs (AMD EPYC, Intel Xeon)."]}